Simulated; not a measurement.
{"formula": "MgPdCuAg", "space_group": "F-43m", "property": "optical response and colour of a metal", "method": {"name": "r²SCAN", "program": "dft", "known_error": "In our tests on 21 metals, its reflectance near 633 nm missed the measured one by 4 percentage points in the median, but by 19 to 28 in copper, TiN and AuAl₂, and in an earlier test by 38 in VN."}, "notes": ["The spectrum is that of independent particles, without local fields or spin–orbit coupling. The free electrons' damping isn't calculated, but taken as 0.1 eV. The transitions between bands are smeared by 0.1 eV, and their lifetimes, which would smooth peaks and dips, are left out.", "A reflectance is a flat surface's at normal incidence, and the colour is that of its mirror reflection in daylight. They and ε are means over polarisations. The film is free-standing and has that mean ε, and the sunlight is AM1.5G. The sphere is far smaller than the wavelength, and a value for a range is a mean over photon energy.", "r²SCAN puts the filled d bands of Cu and Ag too high, so any transitions from them begin too low, in a true metal by some tenths of an eV.", "The lowest plasmon is taken as the first energy at which ε₁ rises through zero with an ε₂ under 2, or under 5 if that zero is sharp."], "values": {"unscreened_plasma_energy_of_free_electrons_eV": 8.11, "lowest_plasmon_eV": null, "interband_onset_eV": null, "reflectance_percent": {"450 nm": 54, "550 nm": 64, "633 nm": 73, "650 nm": 75}, "permittivity_at_633_nm": {"ε1": -9.6, "ε2": 6.5}, "interband_ε2": {"0.5 eV": 23, "0.75 eV": 6.5, "1 eV": 2.8, "1.25 eV": 1.7, "1.5 eV": 1.4, "2 eV": 5.8, "3 eV": 5.8, "5 eV": 3.3}, "plasmonic_quality_−ε1/ε2_at_633_nm": 1.5, "colour_CIELAB": {"L*": 84, "a*": 2, "b*": 10, "C*": 10}, "sunlight_absorbed_by_an_opaque_piece_percent": 21, "daylight_through_a_10_nm_film_percent": 46, "absorption_of_a_small_sphere_in_water_um2_per_um3": {"400 to 700 nm": 34, "700 to 1350 nm": 1.5}, "mean_interband_ε2_from_800_to_2500_nm": 5.0}, "structure": {"cell": {"a": 6.218}, "sites": [["Mg", "4a", 0, 0, 0], ["Pd", "4c", 0.25, 0.25, 0.25], ["Cu", "4b", 0.5, 0.5, 0.5], ["Ag", "4d", 0.75, 0.75, 0.75]], "relaxed_in": "r²SCAN", "starting_structure": "a calculated one from the Alexandria database"}, "ground_state": {"method": "r²SCAN", "program": "dft", "energy_above_hull_meV_per_atom": 107, "magnetic_order": "none"}, "notes_on_the_results": {"notes": ["The mean ε₁ first rises through zero at 6.87 eV, but with an ε₂ of 2.5 that is too damped to count as a plasmon. With such a loss a zero counts only if its width is under a fifth of its energy, and this one's width is 4.20 eV. The mean ε has no plasmon up to 24 eV.", "Up to 8 eV, the mean ε₂ of the transitions between bands has a local peak of 6.4 at 2.3 eV. It is already over 1 at 0.3 eV, the lowest energy that is looked at, so no onset is given.", "Between 0.5 and 5 eV, a small sphere of it in water absorbs with its most prominent peak at 4.88 eV, where its cross-section for each volume is 112 μm² per μm³ and ε is −1.5 + 3.6i. The sphere's plasmon needs ε₁ near −3.5 and a small ε₂."]}, "run_times": {"this_property": ["r²SCAN single point with independent-particle optics (4 atoms, 1,024 k-points, 60 bands, k·p interpolation between the k-points): 26 s on 4 vCPUs (Intel Xeon)."]}}